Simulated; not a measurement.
{"formula": "InNbF6", "space_group": "R-3", "property": "spin–orbit splittings at the band edges", "method": {"name": "r²SCAN with spin–orbit coupling", "program": "dft", "known_error": "In our tests on 11 semiconductors with no atom heavier than tellurium, r²SCAN's split-off energies were typically 5% under the measured ones (in Carrier and Wei, arXiv:cond-mat/0403409), while its gaps are usually too narrow, and its spin splittings have had only one test against measurement (Sakano et al., arXiv:1205.3005)."}, "notes": ["The bands, and so the gap, were made self-consistent with spin–orbit coupling, with no atom moved.", "The crystal has an inversion, which with time reversal keeps every level twofold, so no band's spins are split.", "Coordinates of k are in the reciprocal axes of the conventional cell.", "The remaining notes are on the crystal's structure and ground state.", "The gap of a halide in r²SCAN is typically 25 to 35% too narrow, by our tests."], "caution": "The crystal's structure or ground state is in some doubt; see the notes after the results.", "structure": {"cell": {"a": 5.365, "c": 18.197}, "sites": [["In", "3a", 0, 0, 0], ["Nb", "3b", 0, 0, 0.5], ["F", "18f", -0.0133, 0.2814, 0.5614]], "relaxed_in": "r²SCAN", "starting_structure": "a calculated one, made by putting other elements into a structure from the Materials Project or the Crystallography Open Database and relaxing it with the learned potential PET-OMat"}, "values": {"r²SCAN_gap_without_the_coupling_eV": 3.07, "r²SCAN_gap_with_the_coupling_eV": 3.03, "valence_top_at": "zone-boundary point k = (0.5, 0, 0.5)", "conduction_bottom_at": "zone-boundary point k = (0.5, 0, 0.5)", "valence_spin_splitting_meV": 0, "valence_spin_splitting_coefficient_α_eV_Å": 0, "conduction_split_off_energy_eV": 0.13, "conduction_spin_splitting_meV": 0, "conduction_spin_splitting_coefficient_α_eV_Å": 0}, "ground_state": {"method": "r²SCAN", "program": "dft", "energy_above_hull_meV_per_atom": 24, "magnetic_order": "none"}, "notes_on_the_results": {"notes": ["Without the coupling, the conduction edge at the zone-boundary point k = (0.5, 0, 0.5) has three levels within 128 meV. With it, the second pair of levels there lies 70 meV higher than the first, and the third 197 meV higher. That fits one threefold level which the crystal field has split, with a split-off energy of 128 meV, though the levels' orbitals weren't examined.", "Without the coupling, the valence edge isn't a threefold level that lies clear of the other bands, so it gets no split-off energy.", "The remaining notes are on the crystal's structure and ground state.", "The crystal's relaxation moved far from the starting structure.", "The crystal lies 24 meV per atom above another structure of this formula, one from our own calculations in space group P2/c."]}, "run_times": {"this_property": ["r²SCAN+SOC single point with band energies (8 atoms, 81 k-points, with a search for the band edges over many further k-points): 5 s on 16 vCPUs (AMD EPYC)."]}}